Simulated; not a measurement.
{"formula": "Y2Mo3O12", "space_group": "Pba2", "property": "electronic permittivity and Born charges", "method": {"name": "HSE06 perturbation theory, with the ions held, on the structure from r²SCAN", "program": "dft", "known_error": "In our tests of HSE06 on 19 crystals without moments, the electronic permittivity was typically 2% from the measured one, and at worst 35% too low."}, "notes": ["The indices and the reflectance, at normal incidence, hold well below the gap and above the vibrations, and the polarisability is by Clausius and Mossotti's relation. A single permittivity is a mean over directions, and the single index and the reflectance follow from the mean electronic permittivity. The principal indices are listed lowest first, and the birefringence is their spread.", "Tensors have x along a and y in the plane of a and b, and a Born tensor is that of the atom at its site's listed position, with a row for each direction of the field. An element's sites are numbered in the structure's order.", "The structure's stability wasn't tested in HSE06.", "The remaining notes are on the crystal's structure and ground state.", "A real form can lie above another if it is made at high pressure or temperature. DFT can also misrank two forms, as r²SCAN puts rutile above anatase, and hcp Co above bcc.", "In a wide-gap oxide of Ti, V, Nb, Ta, Mo or W, the gap in r²SCAN is typically 0 to 15% below the measured edge of absorption, by our tests."], "caution": "The crystal's structure or ground state is in some doubt; see the notes after the results.", "values": {"electronic_permittivity": 3.12, "refractive_index": 1.77, "principal_refractive_indices": [1.751, 1.752, 1.797], "birefringence": 0.045, "reflectance_below_the_gap": 0.077, "electronic_polarisability_Å3_per_formula_unit": 28.0, "electronic_permittivity_tensor": [[3.07, 0, 0], [0, 3.07, 0], [0, 0, 3.23]], "born_charges_e": [{"site": "Y1", "mean": 4.85, "tensor": [[4.98, 0.12, -0.07], [-0.24, 4.35, -0.22], [-0.03, 0.28, 5.21]]}, {"site": "Y2", "mean": 4.85, "tensor": [[4.35, -0.23, 0.22], [0.14, 4.98, 0.06], [-0.25, 0.02, 5.22]]}, {"site": "Mo1", "mean": 4.02, "tensor": [[4.0, -0.12, -0.01], [0.01, 4.16, 0.15], [0.15, -0.15, 3.88]]}, {"site": "Mo2", "mean": 4.04, "tensor": [[4.2, -0.07, 0.16], [0.13, 4.02, 0.08], [-0.17, -0.02, 3.91]]}, {"site": "Mo3", "mean": 4.22, "tensor": [[3.68, -0.64, 0.03], [0.64, 3.68, -0.06], [-0.04, -0.02, 5.3]]}, {"site": "O1", "mean": -2.08, "tensor": [[-1.65, -0.14, -0.04], [-0.16, -3.47, -0.74], [-0.06, -0.7, -1.12]]}, {"site": "O2", "mean": -1.7, "tensor": [[-0.73, 0.02, 0.29], [0.05, -0.78, 0.1], [0.28, -0.17, -3.58]]}, {"site": "O3", "mean": -1.71, "tensor": [[-2.36, 1.04, -0.82], [1.29, -1.65, 0.48], [-0.86, 0.47, -1.12]]}, {"site": "O4", "mean": -1.71, "tensor": [[-1.64, -1.29, -0.42], [-1.07, -2.45, -0.78], [-0.4, -0.77, -1.02]]}, {"site": "O5", "mean": -1.87, "tensor": [[-2.25, 0.57, 1.45], [0.32, -0.91, -0.32], [1.6, -0.59, -2.46]]}, {"site": "O6", "mean": -2.07, "tensor": [[-3.46, -0.2, -0.72], [-0.25, -1.66, -0.06], [-0.69, -0.1, -1.1]]}, {"site": "O7", "mean": -1.91, "tensor": [[-2.22, -0.65, 1.48], [-0.34, -0.94, 0.47], [1.59, 0.7, -2.56]]}, {"site": "O8", "mean": -1.74, "tensor": [[-1.42, 1.07, -0.29], [0.9, -2.8, 0.74], [-0.25, 0.82, -1.0]]}, {"site": "O9", "mean": -1.71, "tensor": [[-2.85, -0.92, -0.64], [-1.07, -1.38, -0.26], [-0.66, -0.2, -0.91]]}, {"site": "O10", "mean": -1.88, "tensor": [[-0.92, -0.28, -0.4], [-0.56, -2.19, -1.45], [-0.62, -1.62, -2.54]]}, {"site": "O11", "mean": -1.9, "tensor": [[-0.92, 0.39, -0.4], [0.65, -2.28, 1.49], [-0.66, 1.6, -2.48]]}, {"site": "O12", "mean": -1.7, "tensor": [[-0.78, 0.05, -0.1], [0.02, -0.69, 0.04], [0.17, 0, -3.64]]}]}, "measured": ["Measured on Y2(MoO4)3 (phase not stated): refractive index 2.031 (at 589 nm)."], "structure": {"cell": {"a": 10.319, "b": 10.353, "c": 10.601}, "sites": [["Y", "4c", 0.0067, 0.1876, 0], ["Y", "4c", 0.1878, 0.5038, 0.4744], ["Mo", "4c", 0.0026, 0.7937, 0.38], ["Mo", "4c", 0.205, 0.5119, 0.0936], ["Mo", "4c", 0.2422, 0.7563, 0.7368], ["O", "4c", 0.0065, 0.3726, 0.4284], ["O", "4c", 0.0224, 0.1951, 0.2166], ["O", "4c", 0.1188, 0.1168, 0.4566], ["O", "4c", 0.1141, 0.3854, 0.0278], ["O", "4c", 0.122, 0.8291, 0.8306], ["O", "4c", 0.1279, 0.9945, 0.0476], ["O", "4c", 0.1446, 0.1807, 0.837], ["O", "4c", 0.1546, 0.665, 0.0419], ["O", "4c", 0.1589, 0.8475, 0.4185], ["O", "4c", 0.1695, 0.6421, 0.6363], ["O", "4c", 0.1823, 0.3746, 0.6427], ["O", "4c", 0.1921, 0.5105, 0.2583]], "relaxed_in": "r²SCAN", "starting_structure": "a measured one from the Crystallography Open Database"}, "ground_state": {"method": "r²SCAN", "program": "dft", "energy_above_hull_meV_per_atom": 7, "magnetic_order": "none"}, "notes_on_the_results": {"notes": ["The remaining notes are on the crystal's structure and ground state.", "The crystal lies 7 meV per atom above another structure of this formula, one built by analogy with a form of Sm₂Mo₃O₁₂, in space group C2/c."]}, "run_times": {"this_property": ["HSE06 single point (68 atoms, 2 k-points): 34 s on 16 vCPUs (AMD EPYC).", "HSE06 DFPT permittivity and Born charges with their ground state (68 atoms, 2 k-points, further k-points of its own for the field's response): 3.1 min on 32 vCPUs (AMD EPYC).", "Together these used 1.8 vCPU-hours."]}}